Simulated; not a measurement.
{"formula": "KReO4", "space_group": "I4_1/a", "property": "surface energy and band edges", "of": {"face": "(0 0 1)", "termination": "2 O, with KRe at 0.98 Å beneath it as cut"}, "method": {"name": "r²SCAN on a slab, with HSE06 for the band edges that are marked so", "program": "dft", "known_error": "In our tests on ten faces, ionisation energies were on average 0.4 eV off in HSE06 and 0.8 in r²SCAN, and up to 1.1 and 1.7 too low (MgO), and seven faces' affinities 0.3 and 0.4 eV off on average, and up to 0.9 and 1.2; the surface energy is untested."}, "notes": ["The cut breaks 12.3 K–O (2.77 Å) bonds per nm², for the two new faces together.", "The slab is bare and stoichiometric. A learned potential (PET-OMat) chose its cut and starting positions, from which r²SCAN relaxed it, with its middle held. A reconstruction may have been missed.", "The values leave out spin–orbit coupling.", "The remaining notes are on the crystal's structure and ground state.", "The gap in r²SCAN is typically 20 to 30% too narrow, by our tests."], "structure": {"origin_choice": 2, "cell": {"a": 5.699, "c": 12.495}, "sites": [["K", "4a", 0, 0.25, 0.125], ["Re", "4b", 0, 0.25, 0.625], ["O", "16f", 0.1244, 0.0336, 0.7039]], "relaxed_in": "r²SCAN", "starting_structure": "a measured one from the Crystallography Open Database", "slab": {"atoms": 36, "thickness_A": 18.7, "surface_cell": {"a": 5.7, "b": 5.7, "gamma": 90.0}}}, "values": {"surface_energy_J_per_m2": 0.21, "ionisation_energy_eV": 8.04, "electron_affinity_eV": 3.45, "ionisation_energy_hse06_eV": 8.82, "electron_affinity_hse06_eV": 3.14, "gap_at_face_eV": 4.59, "tensile_surface_stress_averaged_over_directions_N_per_m": 0.3, "outer_atoms_move_out_from_slab_middle_A": {"O": -0.06}}, "ground_state": {"method": "r²SCAN", "program": "dft", "energy_above_hull_meV_per_atom": 0, "magnetic_order": "none"}, "notes_on_the_results": {"notes": ["The remaining notes are on the crystal's structure and ground state.", "An estimate puts this formula's other structure higher. It rests on a stored DFT result in the DFT code's r²SCAN+rVV10, shifted by a fit to the scale of the DFT code's r²SCAN. Only the shift depends on a structure that a learned potential relaxed."]}, "run_times": {"this_property": ["The learned potential PET-OMat, first guess at the structure, which DFT may not use (12 atoms): 11 s on 4 vCPUs (AMD EPYC).", "The learned potential PET-OMat, screening and relaxations of candidate slabs, 3 runs (at most 128 atoms): from 2.3 min (1 face) to 12 min (15 faces) on 16 vCPUs (AMD EPYC), summing to 16 min.", "r²SCAN relaxation in a fixed cell, 8 runs (9 k-points, cell with vacuum): from 9 s (24 atoms, 6 steps) to 22 s (60 atoms, 6 steps) on 16 vCPUs (AMD EPYC), summing to 1.8 min.", "r²SCAN single point, 9 runs: from 9 s (12 atoms, 4×4×4 k-mesh) to 55 s (36 atoms, 4 k-points, cell with vacuum) on 4 vCPUs, summing to 4.3 min.", "r²SCAN single point, 6 runs (cell with vacuum): from 10 s (36 atoms, 9 k-points) to 16 s (36 atoms, 12 k-points) on 16 vCPUs, summing to 79 s.", "r²SCAN single point with band energies, 4 runs (cell with vacuum): from 27 s (36 atoms, 16 k-points, bands at 38 k-points) to 30 s (60 atoms, 9 k-points, bands at 20 k-points) on 16 vCPUs (AMD EPYC), summing to 1.9 min.", "r²SCAN single point with band energies (12 atoms, 32 k-points, bands at 1 k-point): 8 s on 4 vCPUs (Intel Xeon).", "HSE06 single point, 5 runs: from 6 s (12 atoms, 32 k-points) to 22 s (36 atoms, 4 k-points, cell with vacuum) on 16 vCPUs (AMD EPYC), summing to 85 s.", "Together these used 6.4 vCPU-hours.", "These runs were for 4 cuts of its faces together."]}}